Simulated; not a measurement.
{"formula": "MgHg2Cd2Se5", "space_group": "I-4m2", "property": "spin–orbit splittings at the band edges", "method": {"name": "r²SCAN with spin–orbit coupling", "program": "dft", "known_error": "In our tests on 11 semiconductors with no atom heavier than tellurium, r²SCAN's split-off energies were typically 5% under the measured ones (in Carrier and Wei, arXiv:cond-mat/0403409), while its gaps are usually too narrow, and its spin splittings have had only one test against measurement (Sakano et al., arXiv:1205.3005)."}, "notes": ["The bands, and so the gap, were made self-consistent with spin–orbit coupling, with no atom moved.", "The remaining notes are on the crystal's structure and ground state.", "Without spin–orbit coupling, a narrow gap in r²SCAN+rVV10 of a compound of Sb, Te, Hg or Tl can be too wide as well as too narrow."], "caution": "Some of these results are doubtful; see the notes after them.", "structure": {"cell": {"a": 4.307, "c": 30.347}, "sites": [["Mg", "2a", 0, 0, 0], ["Hg", "4e", 0, 0, 0.1987], ["Cd", "4e", 0, 0, 0.403], ["Se", "2c", 0, 0.5, 0.25], ["Se", "4f", 0, 0.5, 0.0463], ["Se", "4f", 0, 0.5, 0.6473]], "relaxed_in": "r²SCAN+rVV10", "starting_structure": "a calculated one, made by putting other elements into a structure from the Materials Project or the Crystallography Open Database and relaxing it with the learned potential PET-OMat"}, "values": {"r²SCAN_gap_without_the_coupling_eV": 0.54, "r²SCAN_gap_with_the_coupling_eV": 0.45, "valence_top_at": "Γ", "conduction_bottom_at": "Γ", "valence_split_off_energy_eV": 0.25, "valence_spin_splitting_meV": 2, "valence_spin_splitting_coefficient_α_eV_Å": 0.3, "conduction_spin_splitting_meV": 0, "conduction_spin_splitting_coefficient_α_eV_Å": 0.08}, "ground_state": {"method": "r²SCAN+rVV10", "program": "dft", "energy_above_hull_meV_per_atom": 19, "magnetic_order": "none"}, "notes_on_the_results": {"notes": ["r²SCAN's gap with the coupling, 0.45 eV, is well under HSE06's with spin–orbit coupling, 0.86, which can make the spin splittings many times too large.", "Without the coupling, the valence edge at Γ has three levels within 133 meV. With it, the second pair of levels there lies 64 meV lower than the first, and the third 310 meV lower. That fits one threefold level which the crystal field has split, with a split-off energy of 252 meV, though the levels' orbitals weren't examined.", "Without the coupling, the conduction edge isn't a threefold level that lies clear of the other bands, so it gets no split-off energy.", "Spins at the valence edge: the band's two branches lie 2.3 meV apart. The edge lies 0.004 Å⁻¹ from Γ, where time reversal makes them meet, and under 1 meV higher than the band there. Near Γ they part by 2αk, with a linear coefficient α of 0.30 eV Å across [0 0 1] and next to nothing along it. The two branches carry next to no spin.", "Spins at the conduction edge: the band's two branches lie within 1 meV of each other. Near Γ they part by 2αk, with a linear coefficient α of 0.08 eV Å across [0 0 1] and next to nothing along it. The spins turn the opposite way to k as k goes round the point, in Dresselhaus's pattern. Their component along any one axis makes up at most 50% of their squared length, with each direction of k weighted by its splitting squared."]}, "run_times": {"this_property": ["r²SCAN single point, 2 runs (10 atoms): 14 s (49 k-points) and 16 s (144 k-points) on 4 vCPUs.", "r²SCAN single point with band energies, 2 runs (10 atoms, 81 k-points): 15 s (bands at 7 k-points) and 49 s (bands at 62 k-points) on 4 vCPUs (Intel Xeon).", "r²SCAN+SOC single point with band energies (10 atoms, 49 k-points, with a search for the band edges): 2.5 min on 16 vCPUs (AMD EPYC).", "Together these used 46 vCPU-minutes."]}}